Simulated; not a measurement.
{"formula": "Ir4Ge5", "space_group": "P-4c2", "property": "surface energy and band edges", "of": {"face": "(0 0 1)", "termination": "half a plane of IrGe2, with Ir at 1.35 Å beneath it as cut"}, "method": {"name": "r²SCAN on a slab, with HSE06 for the band edges that are marked so", "program": "dft", "known_error": "In our tests on ten faces, ionisation energies were on average 0.4 eV off in HSE06 and 0.8 in r²SCAN, and up to 1.1 and 1.7 too low (MgO), and seven faces' affinities 0.3 and 0.4 eV off on average, and up to 0.9 and 1.2; the surface energy is untested."}, "notes": ["The band edges given are the crystal's own.", "The surface stress is rough: in our test on one face of a metal, it went from 0.8 to 1.9 N/m with the mesh and the thickness.", "The cut leaves half of one plane on each side, and a face that ends in a whole plane can have very different values.", "The cut breaks 18.8 Ir–Ge (2.46 to 2.53 Å) bonds per nm², for the two new faces together.", "The slab is bare and stoichiometric. A learned potential (PET-OMat) chose its cut and starting positions, from which r²SCAN relaxed it, with its middle held. A reconstruction may have been missed.", "The values leave out spin–orbit coupling.", "The remaining notes are on the crystal's structure and ground state.", "In an intermetallic compound, boride, carbide or silicide of a transition metal, the gap in r²SCAN can be too wide as well as too narrow."], "caution": "Some of these results are doubtful; see the notes after them.", "values": {"surface_energy_J_per_m2": 1.74, "ionisation_energy_eV": 4.69, "electron_affinity_eV": 4.46, "ionisation_energy_hse06_eV": 4.74, "electron_affinity_hse06_eV": 4.3, "work_function_eV": 4.8, "gap_at_face_eV": 0.0, "tensile_surface_stress_averaged_over_directions_N_per_m": -0.8, "outer_atoms_move_out_from_slab_middle_A": {"Ge": -0.06, "Ir": -0.22}}, "structure": {"cell": {"a": 5.643, "c": 18.365}, "sites": [["Ir", "2a", 0, 0, 0.25], ["Ir", "2c", 0, 0, 0], ["Ir", "4h", 0.5, 0.5, 0.1361], ["Ir", "4i", 0, 0.5, 0.0557], ["Ir", "4i", 0, 0.5, 0.3237], ["Ge", "4e", 0.3222, 0.3222, 0.25], ["Ge", "8j", 0.1465, 0.2252, 0.6448], ["Ge", "8j", 0.1961, 0.341, 0.4445]], "relaxed_in": "r²SCAN", "starting_structure": "a calculated one from the Materials Project", "slab": {"atoms": 144, "thickness_A": 36.7, "surface_cell": {"a": 7.98, "b": 7.98, "gamma": 90.0}}}, "ground_state": {"method": "r²SCAN", "program": "dft", "energy_above_hull_meV_per_atom": 0, "magnetic_order": "none"}, "notes_on_the_results": {"notes": ["The face has states of its own at the Fermi level. Moments or a larger reconstruction could open a gap and lower the energy.", "In the slab's middle the Fermi level lies 0.1 eV under the crystal's gap. In a thick crystal, charge would pass between the face and the inside and bend the bands, so the ionisation energy and the affinity may be too low by about as much.", "The band edges in HSE06 rest on its gap for the crystal, of 0.43 eV. In our tests on eight semiconductors of Ru or Ir, HSE06's gaps were 0.3 eV wider than measured on average, and r²SCAN's were the nearer in six.", "HSE06 was run on a mesh that is coarse for a slab with no gap, so its band edges are less sure.", "Another cut of this face gives 1.97 J/m², as the mean of its two sides.", "The remaining notes are on the crystal's structure and ground state.", "Learned potentials relaxed some other structures of this formula and put them higher, and DFT didn't calculate them, so one may still be lower.", "The ground state's band edges weren't searched for again with spin–orbit coupling, so its gap with that may be too wide."]}, "run_times": {"this_property": ["The learned potential PET-OMat, first guess at the structure, which DFT may not use (36 atoms): 16 s on 4 vCPUs (AMD EPYC).", "The learned potential PET-OMat, screening and relaxations of candidate slabs, 4 runs: from 2.5 min (at most 128 atoms, 1 face) to 6.3 min (at most 128 atoms, 9 faces) on 16 vCPUs (AMD EPYC), summing to 16 min.", "r²SCAN single point, 30 runs: from 26 s (72 atoms, 9 k-points, cell with vacuum) to 14 min (180 atoms, 20 k-points, cell with vacuum) on 16 vCPUs (AMD EPYC), summing to 2.3 h.", "r²SCAN single point, 3 runs (36 atoms): from 30 s (50 k-points) to 61 s (60 k-points) on 4 vCPUs (AMD EPYC), summing to 2.4 min.", "r²SCAN relaxation in a fixed cell, 16 runs (cell with vacuum): from 36 s (36 atoms, 16 k-points, 7 steps) to 11 min (108 atoms, 14 k-points, 11 steps) on 16 vCPUs (AMD EPYC), summing to 69 min.", "r²SCAN relaxation in a fixed cell, 2 runs (180 atoms, 14 k-points, cell with vacuum, 6 steps): 6.5 to 8.6 min each on 32 vCPUs (AMD EPYC).", "HSE06 single point with band energies, 2 runs (36 atoms, 18 k-points): 55 s (bands at 2 k-points) and 1.7 min (bands at 3 k-points) on 32 vCPUs (AMD EPYC).", "r²SCAN single point with band energies (36 atoms, 36 k-points, bands at 1 k-point): 31 s on 4 vCPUs (AMD EPYC).", "HSE06 single point, 3 runs (cell with vacuum): from 3.2 min (36 atoms, 16 k-points) to 21 min (72 atoms, 8 k-points) on 16 vCPUs (AMD EPYC), summing to 32 min.", "HSE06 single point (72 atoms, 8 k-points, cell with vacuum): 10 min on 32 vCPUs (Intel Xeon).", "Together these used 84 vCPU-hours.", "These runs were for 6 cuts of its faces together."]}}